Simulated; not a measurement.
{"formula": "VO(SO4)·6H2O", "space_group": "P-1", "property": "a calculation that gave no result", "of": {"calculation": "magnetocrystalline anisotropy", "settings": {"functional": "r2SCAN", "self-consistent": false}}, "method": {"name": "magnetocrystalline anisotropy, for the crystal as relaxed in r²SCAN+U+rVV10 (U = 1 eV on V)", "program": "dft"}, "notes": ["The remaining notes are on the crystal's structure and ground state.", "r²SCAN+U+rVV10 can choose the wrong magnetic order, or give one to a crystal that really has none.", "A U can give moments to a compound with one d electron that really has none, as it does the metal SrVO₃, and VO₂, whose ions really pair."], "caution": "The crystal's structure or ground state is in some doubt; see the notes after the results.", "structure": {"cell": {"a": 6.136, "b": 7.345, "c": 9.879, "alpha": 93.13, "beta": 102.72, "gamma": 94.18}, "sites": [["V", "2i", 0.0795, 0.2705, 0.2919], ["H", "2i", -0.0098, 0.9535, 0.1476], ["H", "2i", 0.121, 0.4269, 0.6809], ["H", "2i", 0.1413, 0.6311, 0.3854], ["H", "2i", 0.1773, 0.3132, 0.0341], ["H", "2i", 0.1932, 0.5144, 0.0979], ["H", "2i", 0.2601, -0.0027, 0.1868], ["H", "2i", 0.2155, 0.9117, 0.4772], ["H", "2i", 0.2903, 0.7418, 0.9064], ["H", "2i", 0.336, 0.8682, 0.7859], ["H", "2i", 0.3961, 0.8771, 0.3888], ["H", "2i", 0.4913, 0.4379, 0.3169], ["H", "2i", 0.5171, 0.2775, 0.4254], ["S", "2i", 0.4339, 0.2292, 0.8251], ["O", "2i", 0.0302, 0.5277, 0.3443], ["O", "2i", 0.0624, 0.1613, 0.4252], ["O", "2i", 0.1148, 0.0506, 0.1666], ["O", "2i", 0.1308, 0.3896, 0.1052], ["O", "2i", 0.2492, 0.7573, 0.8049], ["O", "2i", 0.2499, 0.1881, 0.8955], ["O", "2i", 0.312, 0.8219, 0.4523], ["O", "2i", 0.3557, 0.7075, 0.073], ["O", "2i", 0.3768, 0.3679, 0.7234], ["O", "2i", 0.4124, 0.3389, 0.3552], ["O", "2i", 0.4733, 0.0566, 0.748]], "relaxed_in": "r²SCAN+U+rVV10 (U = 1 eV on V)", "starting_structure": "a measured one from the Crystallography Open Database"}, "ground_state": {"method": "r²SCAN+U+rVV10", "program": "dft", "energy_above_hull_meV_per_atom": 1, "magnetic_order": "ferromagnetic", "kind_of_order_is_decided_in_this_method": false}, "notes_on_the_results": {"notes": ["The anisotropy is not settled, since second variation couldn't be solved, and self-consistent runs alone aren't made for an order of so low a symmetry. The finest k-mesh has 24 points, with a smearing of 0.05 eV.", "The remaining notes are on the crystal's structure and ground state.", "Its volume ends 5% smaller than in the measured structure from which it began. The calculation leaves out thermal and zero-point expansion.", "The magnetic order is undecided, since the lowest states are too close to rank with confidence.", "The gap depends on the order: in r²SCAN+U+rVV10 and on the same k-points, another state, with opposed spins and no net moment, has a gap that is 0.06 eV wider."]}, "run_times": {"this_calculation": ["r²SCAN single point with force-theorem magnetic anisotropy, stopped by an error (50 atoms, 24 k-points, spin-polarised): 34 s on 16 vCPUs (AMD EPYC).", "r²SCAN single point (50 atoms, 24 k-points, spin-polarised): 25 s on 16 vCPUs (AMD EPYC).", "pymatgen, Ewald sums of magnetic dipoles: 1 s on 4 vCPUs (AMD EPYC).", "Together these used 16 vCPU-minutes."]}}